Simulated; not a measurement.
{"formula": "Ca2ZrTiSi2O10", "space_group": "P-1", "property": "Seebeck coefficient against doping and temperature", "of": {"carriers": "holes"}, "method": {"name": "Boltzmann equation at a constant relaxation time, on HSE06's bands with spin–orbit coupling, as our own script fitted them to its levels and r²SCAN's", "program": "The DFT code and BoltzTraP2 26.3.1", "known_error": "In our only tests with gaps over 1 eV in r²SCAN, on three oxides and TiCoSb, whose gaps reach 2.2 eV, it fell short of all 14 measured coefficients, typically by a third."}, "notes": ["BoltzTraP2 interpolated the bands from 339 k-points that symmetry leaves distinct, and misses further points near the edges by about 1 meV.", "Each mass is that of one parabolic band with as many holes and the same conductivity or Seebeck coefficient.", "The values without an axis are for grains of all orientations side by side. In so low a symmetry the axes are the conductivity's principal ones, which are found anew at each doping and temperature.", "While one sign of carrier conducts, the coefficient depends on how the relaxation time changes with energy, and not on its length. The second set of values has scattering in proportion to the density of states, which in doped crystals missed measurements by more, nearly always falling short, and sometimes had the wrong sign.", "Doping only moves the Fermi level in the static crystal's bands, which is crude at 10²¹ per cm³. Phonon drag and polarons are left out, and whether the crystal can be so doped or so heated isn't calculated.", "The remaining notes are on the crystal's structure and ground state.", "In a wide-gap oxide of Ti, V, Nb, Ta, Mo or W, the gap in r²SCAN is typically 0 to 15% below the measured edge of absorption, by our tests."], "caution": "Some of these results are doubtful; see the notes after them.", "values": {"net_doping_per_cm3": [1e+18, 1e+19, 1e+20, 1e+21], "seebeck_coefficient_microvolt_per_K": {"300 K": [683, 485, 290, 124], "600 K": [783, 585, 388, 201], "900 K": [836, 638, 440, 246]}, "seebeck_coefficient_with_scattering_by_density_of_states_microvolt_per_K": {"300 K": [627, 429, 232, 54], "600 K": [712, 514, 317, 130], "900 K": [772, 573, 376, 185]}, "seebeck_coefficient_by_axis_microvolt_per_K": {"best conducting": {"300 K": [675, 477, 282, 115], "600 K": [772, 573, 376, 190], "900 K": [829, 631, 433, 242]}, "second": {"300 K": [685, 487, 292, 129], "600 K": [794, 596, 399, 212], "900 K": [842, 643, 445, 248]}, "third": {"300 K": [717, 519, 323, 145], "600 K": [799, 601, 403, 208], "900 K": [846, 648, 450, 254]}}, "conductivity_over_relaxation_time_1e18_per_ohm_m_s": {"300 K": [0.0085, 0.085, 0.84, 7.4], "600 K": [0.0064, 0.064, 0.63, 5.8], "900 K": [0.005, 0.049, 0.49, 4.6]}, "conductivity_over_relaxation_time_by_axis_1e18_per_ohm_m_s": {"best conducting": {"300 K": [0.014, 0.14, 1.4, 12], "600 K": [0.0098, 0.098, 0.97, 8.6], "900 K": [0.0072, 0.072, 0.72, 6.7]}, "second": {"300 K": [0.0083, 0.083, 0.82, 7.3], "600 K": [0.0065, 0.065, 0.65, 6.0], "900 K": [0.0053, 0.053, 0.53, 5.0]}, "third": {"300 K": [0.0031, 0.031, 0.31, 3.4], "600 K": [0.0029, 0.029, 0.28, 2.7], "900 K": [0.0023, 0.023, 0.23, 2.2]}}, "fermi_level_below_the_valence_band_top_eV": {"300 K": [-0.14, -0.09, -0.02, 0.06], "600 K": [-0.35, -0.23, -0.11, 0.02], "900 K": [-0.59, -0.41, -0.23, -0.04]}, "conductivity_mass_in_electron_masses": {"300 K": [3.3, 3.3, 3.3, 3.8], "600 K": [4.4, 4.4, 4.4, 4.9], "900 K": [5.7, 5.7, 5.7, 6.1]}, "seebeck_mass_in_electron_masses": {"300 K": [4.4, 4.4, 4.4, 4.7], "600 K": [4.7, 4.7, 4.7, 4.8], "900 K": [4.7, 4.7, 4.7, 4.7]}, "highest_power_factor_over_relaxation_time_1e10_W_per_m_K2_s": {"300 K": 11, "600 K": 23, "900 K": 28}, "doping_at_that_power_factor_per_cm3": {"300 K": 1e+21, "600 K": 1e+21, "900 K": 1e+21}, "seebeck_coefficient_at_that_power_factor_microvolt_per_K": {"300 K": 126, "600 K": 201, "900 K": 246}, "gap_of_these_bands_eV": 5.01}, "structure": {"cell": {"a": 5.415, "b": 5.583, "c": 7.252, "alpha": 104.26, "beta": 102.65, "gamma": 106.41}, "sites": [["Ca", "2i", 0.3373, 0.6684, 0.7041], ["Zr", "1a", 0, 0, 0], ["Ti", "1b", 0, 0, 0.5], ["Si", "2i", 0.323, 0.6858, 0.2556], ["O", "2i", 0.0876, 0.9294, 0.7379], ["O", "2i", 0.0943, 0.6815, 0.3733], ["O", "2i", 0.2724, 0.3915, 0.1113], ["O", "2i", 0.323, 0.8888, 0.1289], ["O", "2i", 0.3894, 0.2396, 0.5691]], "relaxed_in": "r²SCAN", "starting_structure": "a calculated one from the Materials Project"}, "ground_state": {"method": "r²SCAN", "program": "dft", "energy_above_hull_meV_per_atom": 10, "magnetic_order": "none"}, "notes_on_the_results": {"notes": ["The bands are r²SCAN's, corrected by a fit to HSE06's own levels at 44 k-points. Near the edges the fit misses a point that is left out of it by about 4 meV, on average.", "The bands have a gap of 5.01 eV, against a gap of 3.67 eV in r²SCAN with spin–orbit coupling.", "Within 0.3 eV of their top, the valence bands have maxima at the zone-boundary point k = (0, 0.5, −0.5) (one valley) and at the zone-boundary point k = (0.5, 0, 0) (one valley, 0.28 eV lower). Here k is in the reciprocal axes of the conventional cell. Valleys with a barrier of under 15 meV between them count as one.", "The highest power factor is sought among the dopings of 10¹⁷ to 10²¹ per cm³ that give the coefficient the carriers' own sign, and leave the Fermi level within 0.5 eV of the gap. At 600 and 900 K it is still rising at one of those limits."]}, "run_times": {"this_property": ["r²SCAN+SOC single point with band energies, 5 runs (16 atoms, 60 k-points): from 16 s (bands at 10 k-points) to 46 s (bands at 127 k-points) on 16 vCPUs (AMD EPYC), summing to 2.4 min.", "Gaussian-process model of a hybrid's correction to the bands, 3 runs: 3 s each on 4 vCPUs (Intel Xeon), summing to 9 s.", "HSE06+SOC single point with band energies, 2 runs (16 atoms, 18 k-points, light settings): 59 s (bands at 15 k-points) and 78 s (bands at 19 k-points) on 16 vCPUs (AMD EPYC).", "BoltzTraP2, band interpolation and Boltzmann transport (16 atoms, 12 bands, 339 irreducible k-points): 5 s on 4 vCPUs (Intel Xeon).", "BoltzTraP2, band interpolation and search for valleys (16 atoms, 12 bands, 339 irreducible k-points): 2 s on 4 vCPUs (Intel Xeon).", "Together these used 76 vCPU-minutes."]}}